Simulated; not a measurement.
{"formula": "CuAuSb", "space_group": "F-43m", "property": "Mössbauer parameters", "of": {"nucleus": "197Au"}, "method": {"name": "r²SCAN", "program": "dft", "known_error": "In our tests on ten salts, and no alloy, its splittings missed the measured ones by 0.4 mm/s on average, and by as much where they were small."}, "notes": ["The parameters are for atoms at rest. They are calculated with harder PAW data than usual. Velocities are for the γ ray of 77.3 keV.", "The values leave out spin–orbit coupling."], "structure": {"cell": {"a": 6.154}, "sites": [["Cu", "4a", 0, 0, 0], ["Au", "4c", 0.25, 0.25, 0.25], ["Sb", "4d", 0.75, 0.75, 0.75]], "relaxed_in": "r²SCAN", "starting_structure": "a calculated one from the Alexandria database"}, "values": {"sites": {"Au": {"isomer_shift_mm_per_s": null, "quadrupole_splitting_mm_per_s": 0}}}, "ground_state": {"method": "r²SCAN", "program": "dft", "energy_above_hull_meV_per_atom": 78, "magnetic_order": "none"}, "notes_on_the_results": {"notes": ["At Au the isomer shift comes out as +1.51 mm/s.", "By Löwdin's projections, Au's d orbitals hold 9.73 electrons. These counts move charge from anions to cations, so they compare only between sites with like neighbours, and to about 0.03 electron.", "The isomer shift is against a source in Pt, from the density at the nucleus by a straight line that is fitted to the measured shifts of 12 sites. It misses those by nearly a fifth of their range, so the shift isn't given as a value."]}, "run_times": {"this_property": ["r²SCAN single point with electric field gradients, 2 runs (3 atoms, 800 eV cutoff): 32 s (19×19×19 k-mesh) and 70 s (26×26×26 k-mesh) on 4 vCPUs (Intel Xeon).", "r²SCAN single point (3 atoms, 15×15×15 k-mesh): 13 s on 4 vCPUs (Intel Xeon).", "Together these used 7.7 vCPU-minutes."]}}